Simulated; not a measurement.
{"fragment": "N", "formula": "N", "face": "CoSi₂(110)", "about": "Part of a network of reactions for the thermal atomic layer deposition of CoSi2 on itself. The slab was cut from the crystal at rev-vdW-DF2's lattice (a = 5.349 Å), and is 7.6 Å thick, with its lowest 60% of atoms held and Co and Si outermost. In rev-vdW-DF2 its surface energy is 16% above that of the lowest face that was tried, (111), at chemical potentials midway between those of the film's equilibria with its two neighbouring solids. In rev-vdW-DF2's tests of this slab with Cl, CO and an adatom, a finer k-mesh than the energies' moved an energy of adsorption by up to 0.03 eV (1.8%), a wider cell (where the site was the same) by 0.02 eV (1.3%), and more held layers by 0.03 eV (1.8%), where the percentages are of those energies' mean size.", "method": "Plane-wave PAW DFT. rev-vdW-DF2 made the structures and vibrations, from starts that learned potentials proposed, and r²SCAN+rVV10, optB88-vdW and RPBE are single points on those structures. optB88-vdW is close kin to rev-vdW-DF2, so their agreement shows little, and RPBE has no dispersion, so it binds large fragments too weakly. A star marks what is adsorbed. Each fragment is alone in its cell on a clean face, where a film that grows is crowded and rough. Energies are electronic, with no zero-point energy unless they say so. The slab is Co30Si60, with its lowest 54 atoms held, in a cell of 1.21 nm² by 22.5 Å, with a dipole correction. Its k-mesh is 2×2 shifted for structures and 3×3 shifted for energies, which are extrapolated from a Gaussian smearing of 0.2 eV. Each energy had a search for lower electronic states. rev-vdW-DF2's also tested for a magnet, and the other methods have spin only where it found one. Free molecules and solids were relaxed in rev-vdW-DF2 too, in cells and meshes of their own, and each method has one cutoff for them and the slab. Atoms count as bonded within 1.22 times the sum of their covalent radii plus 0.1 Å, and hollows of different stacking aren't told apart. Wavenumbers are with the slab held still, so by the reduced mass the stretch of a bond to one of its atoms is too low, by up to about half where that atom is much the lighter.", "search": "The learned potential PET-MAD relaxed 32 starts, which were made by docking it at random sites. Another learned potential relaxed 48 more starts. DFT relaxed 3 of the proposed structures.", "known_errors": ["Against 9 binding energies of H, O and small molecules on Ru, Rh and Ir, derived from measurements, the mean absolute error was 0.33 eV (29% of the mean size) in rev-vdW-DF2, 0.49 (43%) in r²SCAN+rVV10, 0.33 (29%) in optB88-vdW and 0.29 (25%) in RPBE. In rev-vdW-DF2, all of them were too strong. RPBE's error is mostly that of NH₃ and two alkanes, which it binds too weakly or not at all. In rev-vdW-DF2, 7 differences between them of over 0.2 eV (0.61 on average) were 25% off, and 100% had the right sign. So rev-vdW-DF2 missed our pass mark (0.2 eV and 25%, with differences under 50% off and 85% right in sign). Trends between faces are barely tested. No measured case had a halogen, a precursor or a large ligand, or was on Mo or a compound.", "A random 75 early fragments were searched again, about three times as hard and from another seed. In rev-vdW-DF2 that found a state over 0.1 eV lower (3% of a mean formation energy) in 6 of them, by at most 0.8 eV. The larger ones among them had had about 50 to 65 starts on PET-MAD, where later ones have 112."], "formation_energy_eV": {"reaction": "NH3(g) → N* + 1.5 H2(g)", "rev-vdW-DF2": 0.49, "r²SCAN+rVV10": 0.48, "optB88-vdW": 0.36, "RPBE": 0.93, "range": "0.57 eV, 101% of their mean size (0.13 eV without RPBE)", "signs": "agree"}, "in_rev-vdW-DF2": {"bonded": "N to 1 Co and 2 Si", "bonds_to_the_slab_Å": {"N1–Si(s)": [1.66, 1.66], "N1–Co(s)": [2.22]}, "bader_charge_e": -1.93, "work_function_eV": {"clean": 5.09, "with_it": 5.11}, "d_band_centre_of_the_bonded_atoms_when_clean_eV": -1.46, "largest_move_of_a_slab_atom_Å": 0.28, "wavenumbers_cm-1": "194 332 994", "poses_and_their_eV_above_it_on_the_structures_mesh": [["N to 1 Co and 2 Si", 0.0], ["N to 2 Co and 2 Si", 0.23]], "structure_Å": "N1 0.00 0.00 0.40; Co(s) 0.00 0.00 -1.82; Si(s) -1.52 -0.54 -0.01; Si(s) 1.52 0.54 -0.01"}, "run_times": ["a search for a fragment's poses with the learned potential PET-MAD (91 atoms): 100 s on 16 vCPUs (AMD EPYC).", "relaxations with a learned potential, and not DFT (91 atoms): 5 s on one shared H100.", "rev-vdW-DF2 relaxation of a slab, 4 runs (90 to 91 atoms): 25 to 90 s each on 16 vCPUs (AMD EPYC).", "rev-vdW-DF2 single point on a slab, with a search for lower electronic states, 3 runs (90 to 91 atoms): 28 to 241 s each on 16 vCPUs (AMD EPYC).", "r²SCAN+rVV10 single point on a slab, with a search for lower electronic states, 2 runs (90 to 91 atoms): 234 to 249 s each on 16 vCPUs (Intel Xeon).", "optB88-vdW single point on a slab, with a search for lower electronic states, 2 runs (90 to 91 atoms): 46 to 89 s each on 16 vCPUs (AMD EPYC, Intel Xeon).", "RPBE single point on a slab, with a search for lower electronic states, 2 runs (90 to 91 atoms): 28 to 50 s each on 16 vCPUs (AMD EPYC, Intel Xeon).", "rev-vdW-DF2 force constants of an adsorbate by finite differences in the DFT code (91 atoms): 111 s on 16 vCPUs (AMD EPYC)."]}